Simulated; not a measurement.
{"formula": "Sc6MnP2", "space_group": "P-62m", "property": "Bader charges", "method": {"name": "r²SCAN, with Bader's analysis of the density", "program": "our DFT code", "known_error": "In our tests on over 100 crystals, our DFT code's and VASP's mean charges of an element differed by 0.01 e in the median, and by about 0.3 e at most, in perchlorates, where our DFT code's match a calculation with all the electrons."}, "notes": ["Sites are numbered by element in the order of the structure's list, and are given only where an element's atoms differ by 0.05 e or more.", "A Bader charge is not an oxidation state: in a salt it's usually smaller, and in an alloy it also counts how the atoms share the space.", "Our own script averages the atoms' charges, and gives any maximum of the density on a bond between two like atoms of a non-metal or metalloid to those atoms.", "Electrons between the atoms, as in an electride, count as an atom's unless the density has a maximum there.", "The remaining notes are on the crystal's structure and ground state.", "r²SCAN can give a metal moments that are too large, or that the real one lacks, and can choose the wrong order."], "structure": {"cell": {"a": 7.148, "c": 3.98}, "sites": [["Sc", "3f", 0.4143, 0, 0], ["Sc", "3g", 0.7494, 0, 0.5], ["Mn", "1a", 0, 0, 0], ["P", "2d", "1/3", "2/3", 0.5]], "relaxed_in": "r²SCAN", "starting_structure": "a calculated one from the Open Quantum Materials Database"}, "values": {"mean_charges_e": {"Sc": 1.26, "Mn": -3.17, "P": -2.2}, "charges_of_unlike_sites_e": {"Sc1": 1.32, "Sc2": 1.21}, "mean_basin_volumes_Å3": {"Sc": 13.4, "Mn": 35.2, "P": 30.3}}, "ground_state": {"method": "r²SCAN", "program": "our DFT code", "energy_above_hull_meV_per_atom": 22, "magnetic_order": "ferrimagnetic"}, "run_times": {"this_property": ["Our DFT code, r²SCAN single point with Bader charges (9 atoms, 637 k-points, spin-polarised): 2.0 min on 4 vCPUs (AMD EPYC)."]}}